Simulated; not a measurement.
{"series": "H, at the dangling bond that H115 leaves in a stack of SiO₂ on Si(001) (model 3), and in stacks of the same bonding, by the channel's share of Ge", "what_changes": "the channel's share of Ge", "about": "These values are gathered from the members' own records, and the series may have further members that aren't given here. A pair of members is compared in the methods that have both. The methods disagree on it if two put it in opposite orders, each by more than any stated margin, and it's otherwise too close to tell if one is within that margin. Signs are counted likewise. A percentage is null where the mean size is within the margin. Agreement between methods doesn't show that they're right.", "quantities": [{"quantity": "the binding energy against the free atoms or radicals, in eV, with the Fermi level at mid-gap in the material that each member names", "methods_and_checks": [{"for": ["0%: a dangling bond on O, backed by one Si, with Si"], "about": "Plane-wave PAW DFT, with waves that fade out about a cutoff of 510 eV and end at 561, the one k-point (¼, ¼, ¼) and 0.01 eV of Gaussian smearing. The meta-GGA r²SCAN and the screened hybrid HSE06 each relaxed all the atoms, at a fixed lattice. The learned potential PET-MAD proposed the forms. Each defect is in its lowest held charge, and a group such as OH is whole unless a note says otherwise. A layer's band edges are calculated apart, in the same functional on a k-mesh, and lined up by the potential at its inner atoms. They are the bulk material's, and lack a thin layer's confinement, though a monolayer's are those of the lone sheet. A crystal's have r²SCAN's shift from spin–orbit coupling, which nothing else has, and a glass's lie in the tails of its bands. Against 10 measured activation energies of H₂'s reaction with dangling bonds and of the H's loss, with zero-point terms, HSE06 was 0.35 eV off on average (16% of their size). That missed our marks, but beat predicting no change between like cases. The others' mean misses were: HISS 0.36 eV (17%), r²SCAN 0.39 eV (18%). At the Si and Ge of a channel, its barriers counted from H₂ in the gas were on average 0.33 eV too low (21%), and its energies to free an H atom 0.48 eV too high (18%). Some of the measured barriers count from H₂ dissolved in the oxide, which could move that first error by 0.1 eV (6%) either way. Those are all in Si, SiGe, SiC or SiO₂, and no other material's, passivant's or step's energy was checked. r²SCAN's anharmonic X–H stretches were on average 2.6% from 12 measured ones, some of them on free surfaces. That failed our check, as it did no better between like cases than predicting no change. Against 10 measured levels of dangling bonds at Si and SiC under SiO₂, HSE06 was 0.58 eV off on average (28% of the gap). That failed our check, as it did no better between like cases than predicting no change. On Si its +1/0 levels were on average 0.31 eV too low (28%), and its 0/−1 levels 0.13 eV too high (12%). On SiC those of a C adatom over a second-layer C, which may not be the measured centre, were 2.01 eV too high (62%). Against 46 measured levels of main-group defects in bulk crystals, placed in the middle of such stacks' channels, HSE06 gave a value for 43, and was 0.13 eV off on average (7% of the gap). That missed our marks, but beat predicting no change between like cases. Against 24 measured levels of transition metals placed likewise, HSE06 was 0.18 eV off on average (13% of the gap). That passed our check. Against 9 measured levels in insulators, which are less surely assigned, HSE06 gave a value for 7, and was 0.54 eV off on average (8% of the insulator's calculated gap), mostly too low. That missed our marks, but beat predicting no change between like cases. Against 36 measured valence offsets at insulators, HSE06 was 0.73 eV off on average (36% of their size), mostly too low. That missed our marks, but beat predicting no change between like cases. HSE06's isotropic hyperfine couplings were a median of 22% from 9 measured ones. That missed our marks, but beat predicting no change between like cases. For SiO₂ on Si(001) (model 3), the HSE06 barrier for holes from Si into amorphous SiO₂, as a mean over its interfaces, is 0.69 eV (15%) under the median of 4 laboratories' measurements. For SiO₂ on Si(001) (model 3), the HSE06 barrier for electrons from the valence edge of Si into amorphous SiO₂, as a mean over its interfaces, is 0.55 eV (13%) under the median of 2 laboratories' measurements. On SiO₂ on Si(001) (model 3): The disorder of so small a cell leaves a built-in field of about 0.5 V/nm in the film, in HSE06, which shifts its levels with depth."}, {"for": ["25%: a dangling bond on O, backed by one Si, with Si₀.₇₅Ge₀.₂₅"], "about": "Plane-wave PAW DFT, with waves that fade out about a cutoff of 510 eV and end at 561, the one k-point (¼, ¼, ¼) and 0.01 eV of Gaussian smearing. The meta-GGA r²SCAN and the screened hybrid HSE06 each relaxed all the atoms, at a fixed lattice. The learned potential PET-MAD proposed the forms. Each defect is in its lowest held charge, and a group such as OH is whole unless a note says otherwise. A layer's band edges are calculated apart, in the same functional on a k-mesh, and lined up by the potential at its inner atoms. They are the bulk material's, and lack a thin layer's confinement, though a monolayer's are those of the lone sheet. A crystal's have r²SCAN's shift from spin–orbit coupling, which nothing else has, and a glass's lie in the tails of its bands. Against 10 measured activation energies of H₂'s reaction with dangling bonds and of the H's loss, with zero-point terms, HSE06 was 0.35 eV off on average (16% of their size). That missed our marks, but beat predicting no change between like cases. The others' mean misses were: HISS 0.36 eV (17%), r²SCAN 0.39 eV (18%). At the Si and Ge of a channel, its barriers counted from H₂ in the gas were on average 0.33 eV too low (21%), and its energies to free an H atom 0.48 eV too high (18%). Some of the measured barriers count from H₂ dissolved in the oxide, which could move that first error by 0.1 eV (6%) either way. Those are all in Si, SiGe, SiC or SiO₂, and no other material's, passivant's or step's energy was checked. r²SCAN's anharmonic X–H stretches were on average 2.6% from 12 measured ones, some of them on free surfaces. That failed our check, as it did no better between like cases than predicting no change. Against 10 measured levels of dangling bonds at Si and SiC under SiO₂, HSE06 was 0.58 eV off on average (28% of the gap). That failed our check, as it did no better between like cases than predicting no change. On Si its +1/0 levels were on average 0.31 eV too low (28%), and its 0/−1 levels 0.13 eV too high (12%). On SiC those of a C adatom over a second-layer C, which may not be the measured centre, were 2.01 eV too high (62%). Against 46 measured levels of main-group defects in bulk crystals, placed in the middle of such stacks' channels, HSE06 gave a value for 43, and was 0.13 eV off on average (7% of the gap). That missed our marks, but beat predicting no change between like cases. Against 24 measured levels of transition metals placed likewise, HSE06 was 0.18 eV off on average (13% of the gap). That passed our check. Against 9 measured levels in insulators, which are less surely assigned, HSE06 gave a value for 7, and was 0.54 eV off on average (8% of the insulator's calculated gap), mostly too low. That missed our marks, but beat predicting no change between like cases. Against 36 measured valence offsets at insulators, HSE06 was 0.73 eV off on average (36% of their size), mostly too low. That missed our marks, but beat predicting no change between like cases. HSE06's isotropic hyperfine couplings were a median of 22% from 9 measured ones. That missed our marks, but beat predicting no change between like cases. On SiO₂ on strained Si₀.₇₅Ge₀.₂₅(001): The disorder of so small a cell leaves a built-in field of about 0.5 V/nm in the film, in HSE06, which shifts its levels with depth. The alloy's order has two planes of pure Si and two of half Ge in turn, which a trend with depth will follow. The three planes beside interface 2 have no Ge."}, {"for": ["50%: a dangling bond on O, backed by one Si, with Si₀.₅Ge₀.₅"], "about": "Plane-wave PAW DFT, with waves that fade out about a cutoff of 510 eV and end at 561, the one k-point (¼, ¼, ¼) and 0.01 eV of Gaussian smearing. The meta-GGA r²SCAN and the screened hybrid HSE06 each relaxed all the atoms, at a fixed lattice. The learned potential PET-MAD proposed the forms. Each defect is in its lowest held charge, and a group such as OH is whole unless a note says otherwise. A layer's band edges are calculated apart, in the same functional on a k-mesh, and lined up by the potential at its inner atoms. They are the bulk material's, and lack a thin layer's confinement, though a monolayer's are those of the lone sheet. A crystal's have r²SCAN's shift from spin–orbit coupling, which nothing else has, and a glass's lie in the tails of its bands. Against 10 measured activation energies of H₂'s reaction with dangling bonds and of the H's loss, with zero-point terms, HSE06 was 0.35 eV off on average (16% of their size). That missed our marks, but beat predicting no change between like cases. The others' mean misses were: HISS 0.36 eV (17%), r²SCAN 0.39 eV (18%). At the Si and Ge of a channel, its barriers counted from H₂ in the gas were on average 0.33 eV too low (21%), and its energies to free an H atom 0.48 eV too high (18%). Some of the measured barriers count from H₂ dissolved in the oxide, which could move that first error by 0.1 eV (6%) either way. Those are all in Si, SiGe, SiC or SiO₂, and no other material's, passivant's or step's energy was checked. r²SCAN's anharmonic X–H stretches were on average 2.6% from 12 measured ones, some of them on free surfaces. That failed our check, as it did no better between like cases than predicting no change. Against 10 measured levels of dangling bonds at Si and SiC under SiO₂, HSE06 was 0.58 eV off on average (28% of the gap). That failed our check, as it did no better between like cases than predicting no change. On Si its +1/0 levels were on average 0.31 eV too low (28%), and its 0/−1 levels 0.13 eV too high (12%). On SiC those of a C adatom over a second-layer C, which may not be the measured centre, were 2.01 eV too high (62%). Against 46 measured levels of main-group defects in bulk crystals, placed in the middle of such stacks' channels, HSE06 gave a value for 43, and was 0.13 eV off on average (7% of the gap). That missed our marks, but beat predicting no change between like cases. Against 24 measured levels of transition metals placed likewise, HSE06 was 0.18 eV off on average (13% of the gap). That passed our check. Against 9 measured levels in insulators, which are less surely assigned, HSE06 gave a value for 7, and was 0.54 eV off on average (8% of the insulator's calculated gap), mostly too low. That missed our marks, but beat predicting no change between like cases. Against 36 measured valence offsets at insulators, HSE06 was 0.73 eV off on average (36% of their size), mostly too low. That missed our marks, but beat predicting no change between like cases. HSE06's isotropic hyperfine couplings were a median of 22% from 9 measured ones. That missed our marks, but beat predicting no change between like cases. For SiO₂ on strained Si₀.₅Ge₀.₅(001), the HSE06 barrier for electrons from Si₀.₅Ge₀.₅ into amorphous SiO₂, as a mean over its interfaces, is 0.70 eV (23%) under one laboratory's measurement. On SiO₂ on strained Si₀.₅Ge₀.₅(001): The disorder of so small a cell leaves a built-in field of about 0.5 V/nm in the film, in HSE06, which shifts its levels with depth."}], "members": [{"member": "0%: a dangling bond on O, backed by one Si, with Si", "note": "At mid-gap HSE06 has the charge −1 when bare, and 0 with the passivant.", "HSE06": 4.76, "HISS": 4.92, "r²SCAN": 4.61}, {"member": "25%: a dangling bond on O, backed by one Si, with Si₀.₇₅Ge₀.₂₅", "note": "At mid-gap HSE06 has the charge −1 when bare, and 0 with the passivant. Bare: In HSE06 charge 0 has a partly filled orbital.", "HSE06": 4.57, "HISS": 4.73, "r²SCAN": 4.43}, {"member": "50%: a dangling bond on O, backed by one Si, with Si₀.₅Ge₀.₅", "note": "At mid-gap HSE06 has the charge −1 when bare, and 0 with the passivant.", "HSE06": 4.39, "HISS": 4.55, "r²SCAN": 4.26}], "agreement": {"margin": 0.05, "all methods": {"on_each_member's_sign": {"agree": 3, "disagree": 0}, "on_each_pair's_order": {"agree": 3, "disagree": 0}}, "HISS against HSE06": {"on_each_member's_sign": {"agree": 3, "disagree": 0}, "on_each_pair's_order": {"agree": 3, "disagree": 0}, "mean_difference": 0.16, "mean_absolute_difference_as_percent_of_the_mean_size": 3.5, "mean_absolute_difference_in_changes_between_members_as_percent_of_their_mean_size": 0.0}, "r²SCAN against HSE06": {"on_each_member's_sign": {"agree": 3, "disagree": 0}, "on_each_pair's_order": {"agree": 3, "disagree": 0}, "mean_difference": -0.14, "mean_absolute_difference_as_percent_of_the_mean_size": 3.1, "mean_absolute_difference_in_changes_between_members_as_percent_of_their_mean_size": 5.4}}}, {"quantity": "the energy that passivation takes up, in eV, with atoms exchanged with their elements and the Fermi level at mid-gap in the material that each member names", "methods_and_checks": [{"for": ["0%: a dangling bond on O, backed by one Si, with Si"], "about": "Plane-wave PAW DFT, with waves that fade out about a cutoff of 510 eV and end at 561, the one k-point (¼, ¼, ¼) and 0.01 eV of Gaussian smearing. The meta-GGA r²SCAN and the screened hybrid HSE06 each relaxed all the atoms, at a fixed lattice. The learned potential PET-MAD proposed the forms. Each defect is in its lowest held charge, and a group such as OH is whole unless a note says otherwise. A layer's band edges are calculated apart, in the same functional on a k-mesh, and lined up by the potential at its inner atoms. They are the bulk material's, and lack a thin layer's confinement, though a monolayer's are those of the lone sheet. A crystal's have r²SCAN's shift from spin–orbit coupling, which nothing else has, and a glass's lie in the tails of its bands. Against 10 measured activation energies of H₂'s reaction with dangling bonds and of the H's loss, with zero-point terms, HSE06 was 0.35 eV off on average (16% of their size). That missed our marks, but beat predicting no change between like cases. The others' mean misses were: HISS 0.36 eV (17%), r²SCAN 0.39 eV (18%). At the Si and Ge of a channel, its barriers counted from H₂ in the gas were on average 0.33 eV too low (21%), and its energies to free an H atom 0.48 eV too high (18%). Some of the measured barriers count from H₂ dissolved in the oxide, which could move that first error by 0.1 eV (6%) either way. Those are all in Si, SiGe, SiC or SiO₂, and no other material's, passivant's or step's energy was checked. r²SCAN's anharmonic X–H stretches were on average 2.6% from 12 measured ones, some of them on free surfaces. That failed our check, as it did no better between like cases than predicting no change. Against 10 measured levels of dangling bonds at Si and SiC under SiO₂, HSE06 was 0.58 eV off on average (28% of the gap). That failed our check, as it did no better between like cases than predicting no change. On Si its +1/0 levels were on average 0.31 eV too low (28%), and its 0/−1 levels 0.13 eV too high (12%). On SiC those of a C adatom over a second-layer C, which may not be the measured centre, were 2.01 eV too high (62%). Against 46 measured levels of main-group defects in bulk crystals, placed in the middle of such stacks' channels, HSE06 gave a value for 43, and was 0.13 eV off on average (7% of the gap). That missed our marks, but beat predicting no change between like cases. Against 24 measured levels of transition metals placed likewise, HSE06 was 0.18 eV off on average (13% of the gap). That passed our check. Against 9 measured levels in insulators, which are less surely assigned, HSE06 gave a value for 7, and was 0.54 eV off on average (8% of the insulator's calculated gap), mostly too low. That missed our marks, but beat predicting no change between like cases. Against 36 measured valence offsets at insulators, HSE06 was 0.73 eV off on average (36% of their size), mostly too low. That missed our marks, but beat predicting no change between like cases. HSE06's isotropic hyperfine couplings were a median of 22% from 9 measured ones. That missed our marks, but beat predicting no change between like cases. For SiO₂ on Si(001) (model 3), the HSE06 barrier for holes from Si into amorphous SiO₂, as a mean over its interfaces, is 0.69 eV (15%) under the median of 4 laboratories' measurements. For SiO₂ on Si(001) (model 3), the HSE06 barrier for electrons from the valence edge of Si into amorphous SiO₂, as a mean over its interfaces, is 0.55 eV (13%) under the median of 2 laboratories' measurements. On SiO₂ on Si(001) (model 3): The disorder of so small a cell leaves a built-in field of about 0.5 V/nm in the film, in HSE06, which shifts its levels with depth."}, {"for": ["25%: a dangling bond on O, backed by one Si, with Si₀.₇₅Ge₀.₂₅"], "about": "Plane-wave PAW DFT, with waves that fade out about a cutoff of 510 eV and end at 561, the one k-point (¼, ¼, ¼) and 0.01 eV of Gaussian smearing. The meta-GGA r²SCAN and the screened hybrid HSE06 each relaxed all the atoms, at a fixed lattice. The learned potential PET-MAD proposed the forms. Each defect is in its lowest held charge, and a group such as OH is whole unless a note says otherwise. A layer's band edges are calculated apart, in the same functional on a k-mesh, and lined up by the potential at its inner atoms. They are the bulk material's, and lack a thin layer's confinement, though a monolayer's are those of the lone sheet. A crystal's have r²SCAN's shift from spin–orbit coupling, which nothing else has, and a glass's lie in the tails of its bands. Against 10 measured activation energies of H₂'s reaction with dangling bonds and of the H's loss, with zero-point terms, HSE06 was 0.35 eV off on average (16% of their size). That missed our marks, but beat predicting no change between like cases. The others' mean misses were: HISS 0.36 eV (17%), r²SCAN 0.39 eV (18%). At the Si and Ge of a channel, its barriers counted from H₂ in the gas were on average 0.33 eV too low (21%), and its energies to free an H atom 0.48 eV too high (18%). Some of the measured barriers count from H₂ dissolved in the oxide, which could move that first error by 0.1 eV (6%) either way. Those are all in Si, SiGe, SiC or SiO₂, and no other material's, passivant's or step's energy was checked. r²SCAN's anharmonic X–H stretches were on average 2.6% from 12 measured ones, some of them on free surfaces. That failed our check, as it did no better between like cases than predicting no change. Against 10 measured levels of dangling bonds at Si and SiC under SiO₂, HSE06 was 0.58 eV off on average (28% of the gap). That failed our check, as it did no better between like cases than predicting no change. On Si its +1/0 levels were on average 0.31 eV too low (28%), and its 0/−1 levels 0.13 eV too high (12%). On SiC those of a C adatom over a second-layer C, which may not be the measured centre, were 2.01 eV too high (62%). Against 46 measured levels of main-group defects in bulk crystals, placed in the middle of such stacks' channels, HSE06 gave a value for 43, and was 0.13 eV off on average (7% of the gap). That missed our marks, but beat predicting no change between like cases. Against 24 measured levels of transition metals placed likewise, HSE06 was 0.18 eV off on average (13% of the gap). That passed our check. Against 9 measured levels in insulators, which are less surely assigned, HSE06 gave a value for 7, and was 0.54 eV off on average (8% of the insulator's calculated gap), mostly too low. That missed our marks, but beat predicting no change between like cases. Against 36 measured valence offsets at insulators, HSE06 was 0.73 eV off on average (36% of their size), mostly too low. That missed our marks, but beat predicting no change between like cases. HSE06's isotropic hyperfine couplings were a median of 22% from 9 measured ones. That missed our marks, but beat predicting no change between like cases. On SiO₂ on strained Si₀.₇₅Ge₀.₂₅(001): The disorder of so small a cell leaves a built-in field of about 0.5 V/nm in the film, in HSE06, which shifts its levels with depth. The alloy's order has two planes of pure Si and two of half Ge in turn, which a trend with depth will follow. The three planes beside interface 2 have no Ge."}, {"for": ["50%: a dangling bond on O, backed by one Si, with Si₀.₅Ge₀.₅"], "about": "Plane-wave PAW DFT, with waves that fade out about a cutoff of 510 eV and end at 561, the one k-point (¼, ¼, ¼) and 0.01 eV of Gaussian smearing. The meta-GGA r²SCAN and the screened hybrid HSE06 each relaxed all the atoms, at a fixed lattice. The learned potential PET-MAD proposed the forms. Each defect is in its lowest held charge, and a group such as OH is whole unless a note says otherwise. A layer's band edges are calculated apart, in the same functional on a k-mesh, and lined up by the potential at its inner atoms. They are the bulk material's, and lack a thin layer's confinement, though a monolayer's are those of the lone sheet. A crystal's have r²SCAN's shift from spin–orbit coupling, which nothing else has, and a glass's lie in the tails of its bands. Against 10 measured activation energies of H₂'s reaction with dangling bonds and of the H's loss, with zero-point terms, HSE06 was 0.35 eV off on average (16% of their size). That missed our marks, but beat predicting no change between like cases. The others' mean misses were: HISS 0.36 eV (17%), r²SCAN 0.39 eV (18%). At the Si and Ge of a channel, its barriers counted from H₂ in the gas were on average 0.33 eV too low (21%), and its energies to free an H atom 0.48 eV too high (18%). Some of the measured barriers count from H₂ dissolved in the oxide, which could move that first error by 0.1 eV (6%) either way. Those are all in Si, SiGe, SiC or SiO₂, and no other material's, passivant's or step's energy was checked. r²SCAN's anharmonic X–H stretches were on average 2.6% from 12 measured ones, some of them on free surfaces. That failed our check, as it did no better between like cases than predicting no change. Against 10 measured levels of dangling bonds at Si and SiC under SiO₂, HSE06 was 0.58 eV off on average (28% of the gap). That failed our check, as it did no better between like cases than predicting no change. On Si its +1/0 levels were on average 0.31 eV too low (28%), and its 0/−1 levels 0.13 eV too high (12%). On SiC those of a C adatom over a second-layer C, which may not be the measured centre, were 2.01 eV too high (62%). Against 46 measured levels of main-group defects in bulk crystals, placed in the middle of such stacks' channels, HSE06 gave a value for 43, and was 0.13 eV off on average (7% of the gap). That missed our marks, but beat predicting no change between like cases. Against 24 measured levels of transition metals placed likewise, HSE06 was 0.18 eV off on average (13% of the gap). That passed our check. Against 9 measured levels in insulators, which are less surely assigned, HSE06 gave a value for 7, and was 0.54 eV off on average (8% of the insulator's calculated gap), mostly too low. That missed our marks, but beat predicting no change between like cases. Against 36 measured valence offsets at insulators, HSE06 was 0.73 eV off on average (36% of their size), mostly too low. That missed our marks, but beat predicting no change between like cases. HSE06's isotropic hyperfine couplings were a median of 22% from 9 measured ones. That missed our marks, but beat predicting no change between like cases. For SiO₂ on strained Si₀.₅Ge₀.₅(001), the HSE06 barrier for electrons from Si₀.₅Ge₀.₅ into amorphous SiO₂, as a mean over its interfaces, is 0.70 eV (23%) under one laboratory's measurement. On SiO₂ on strained Si₀.₅Ge₀.₅(001): The disorder of so small a cell leaves a built-in field of about 0.5 V/nm in the film, in HSE06, which shifts its levels with depth."}], "members": [{"member": "0%: a dangling bond on O, backed by one Si, with Si", "note": "At mid-gap HSE06 has the charge −1 when bare, and 0 with the passivant.", "HSE06": -2.49, "HISS": -2.66, "r²SCAN": -2.28}, {"member": "25%: a dangling bond on O, backed by one Si, with Si₀.₇₅Ge₀.₂₅", "note": "At mid-gap HSE06 has the charge −1 when bare, and 0 with the passivant. Bare: In HSE06 charge 0 has a partly filled orbital.", "HSE06": -2.3, "HISS": -2.46, "r²SCAN": -2.1}, {"member": "50%: a dangling bond on O, backed by one Si, with Si₀.₅Ge₀.₅", "note": "At mid-gap HSE06 has the charge −1 when bare, and 0 with the passivant.", "HSE06": -2.13, "HISS": -2.29, "r²SCAN": -1.93}], "agreement": {"margin": 0.05, "all methods": {"on_each_member's_sign": {"agree": 3, "disagree": 0}, "on_each_pair's_order": {"agree": 3, "disagree": 0}}, "HISS against HSE06": {"on_each_member's_sign": {"agree": 3, "disagree": 0}, "on_each_pair's_order": {"agree": 3, "disagree": 0}, "mean_difference": -0.163, "mean_absolute_difference_as_percent_of_the_mean_size": 7.1, "mean_absolute_difference_in_changes_between_members_as_percent_of_their_mean_size": 2.8}, "r²SCAN against HSE06": {"on_each_member's_sign": {"agree": 3, "disagree": 0}, "on_each_pair's_order": {"agree": 3, "disagree": 0}, "mean_difference": 0.203, "mean_absolute_difference_as_percent_of_the_mean_size": 8.8, "mean_absolute_difference_in_changes_between_members_as_percent_of_their_mean_size": 2.8}}}]}